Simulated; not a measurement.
{"formula": "CaBi2B4O10", "space_group": "P-1", "property": "dielectric response", "method": {"name": "r²SCAN perturbation theory, at 0 K", "program": "dft", "known_error": "In our tests of r²SCAN on salts of Pb or Bi, without spin–orbit coupling, the static permittivity was typically 17% from the measured one and up to 68% (12 crystals), and no electronic permittivity under 10 was compared with a measurement."}, "notes": ["The indices and the reflectance, at normal incidence, hold well below the gap and above the vibrations, and the polarisability is by Clausius and Mossotti's relation. A single permittivity is a mean over directions, and the single index and the reflectance follow from the mean electronic permittivity. The principal indices are listed lowest first, and the birefringence is their spread.", "Tensors have x along a and y in the plane of a and b, and a Born tensor is that of the atom at its site's listed position, with a row for each direction of the field. An element's sites are numbered in the structure's order.", "The listed frequencies are harmonic, at Γ and transverse, with each degenerate set given once. Stability away from Γ wasn't calculated.", "The remaining notes are on the crystal's structure and ground state.", "With spin–orbit coupling a gap in r²SCAN is usually too narrow, so it needn't be nearer the real one than the gap without."], "values": {"static_permittivity": 15.1, "electronic_permittivity": 3.66, "ionic_permittivity": 11.4, "refractive_index": 1.91, "principal_refractive_indices": [1.867, 1.917, 1.951], "birefringence": 0.084, "reflectance_below_the_gap": 0.098, "electronic_polarisability_Å3_per_formula_unit": 22.6, "static_permittivity_tensor": [[22.1, -0.9, 1.3], [-0.9, 10.0, 1.1], [1.3, 1.1, 13.1]], "electronic_permittivity_tensor": [[3.79, 0.04, -0.03], [0.04, 3.49, 0], [-0.03, 0, 3.68]], "born_charges_e": [{"site": "Ca", "mean": 2.53, "tensor": [[2.58, 0.16, -0.1], [0.11, 2.29, -0.05], [0.08, -0.02, 2.72]]}, {"site": "Bi1", "mean": 3.8, "tensor": [[3.96, -0.4, 0.01], [-0.31, 3.84, 0.45], [0, 0.23, 3.6]]}, {"site": "Bi2", "mean": 4.39, "tensor": [[5.3, 0.11, 0.11], [0.13, 3.99, -0.67], [0.18, -0.41, 3.9]]}, {"site": "B1", "mean": 2.2, "tensor": [[1.56, 0.33, -1.28], [0.14, 3.13, 0.47], [-1.04, -0.11, 1.9]]}, {"site": "B2", "mean": 2.68, "tensor": [[2.48, -0.41, 0.51], [0.08, 2.28, 0.23], [0.25, 0.04, 3.27]]}, {"site": "B3", "mean": 2.23, "tensor": [[2.85, 0.6, -0.09], [0.34, 0.76, -0.14], [-0.31, -0.09, 3.07]]}, {"site": "B4", "mean": 2.18, "tensor": [[2.16, 0.36, 0.04], [0.29, 0.79, 0.26], [-0.55, 0.23, 3.57]]}, {"site": "O1", "mean": -2.14, "tensor": [[-2.84, -0.29, -0.48], [-0.39, -1.93, 0.16], [-0.39, 0.17, -1.66]]}, {"site": "O2", "mean": -2.16, "tensor": [[-2.25, 0.39, -0.15], [0.08, -2.81, -0.34], [-0.18, -0.2, -1.44]]}, {"site": "O3", "mean": -1.96, "tensor": [[-1.65, 0.3, 0.52], [0.62, -2.29, -0.83], [0.38, -0.51, -1.93]]}, {"site": "O4", "mean": -1.97, "tensor": [[-2.29, -0.25, 0.39], [-0.25, -1.26, -0.09], [0.32, -0.3, -2.35]]}, {"site": "O5", "mean": -1.82, "tensor": [[-1.38, -0.08, -0.32], [-0.15, -0.92, -0.26], [-0.15, -0.18, -3.16]]}, {"site": "O6", "mean": -1.93, "tensor": [[-1.96, -0.39, 0.82], [-0.19, -1.74, -0.23], [0.79, 0.22, -2.08]]}, {"site": "O7", "mean": -2.36, "tensor": [[-2.43, 0.52, 0.14], [0.47, -2.63, 1.13], [0.22, 1.12, -2.02]]}, {"site": "O8", "mean": -1.72, "tensor": [[-2.09, -0.4, 0.55], [-0.3, -0.64, 0.16], [0.83, 0.14, -2.43]]}, {"site": "O9", "mean": -2.01, "tensor": [[-1.58, -0.36, -0.15], [-0.32, -1.68, -0.41], [0.02, -0.5, -2.78]]}, {"site": "O10", "mean": -1.93, "tensor": [[-2.43, -0.19, -0.52], [-0.37, -1.17, 0.17], [-0.48, 0.16, -2.18]]}], "infrared_active_frequencies_cm-1": [67, 85, 112, 114, 125, 132, 146, 152, 166, 183, 189, 199, 203, 225, 242, 247, 260, 272, 311, 356, 382, 402, 417, 435, 484, 500, 534, 559, 582, 627, 652, 686, 694, 701, 718, 755, 833, 917, 941, 995, 1013, 1066, 1194, 1260, 1287, 1354, 1395, 1455], "permittivity_that_each_adds": [2.59, 0.2, 1.08, 0.65, 0.22, 1.22, 0.11, 0.5, 0.95, 0.21, 0.27, 0.31, 0.46, 0.12, 0.18, 0.26, 0.36, 0.05, 0.08, 0.06, 0.09, 0.09, 0.07, 0.08, 0.02, 0.06, 0.04, 0.13, 0.1, 0.02, 0.0, 0.04, 0.02, 0.01, 0.02, 0.0, 0.1, 0.07, 0.04, 0.03, 0.09, 0.01, 0.08, 0.1, 0.09, 0.02, 0.06, 0.05], "other_optical_frequencies_cm-1": [65, 76, 82, 85, 90, 116, 126, 133, 145, 153, 164, 174, 185, 194, 211, 217, 223, 233, 250, 264, 284, 293, 361, 375, 390, 427, 433, 483, 490, 537, 565, 593, 630, 654, 661, 707, 714, 737, 754, 838, 914, 942, 994, 1020, 1062, 1206, 1245, 1300, 1349, 1405, 1470], "highest_polar_longitudinal_frequency_cm-1": 1497}, "structure": {"cell": {"a": 6.651, "b": 6.867, "c": 9.566, "alpha": 93.68, "beta": 108.69, "gamma": 100.78}, "sites": [["Ca", "2i", 0.0331, 0.3754, 0.1727], ["Bi", "2i", 0.2613, 0.8694, 0.3286], ["Bi", "2i", 0.3059, 0.4689, 0.6002], ["B", "2i", 0.1473, 0.8826, 0.6331], ["B", "2i", 0.204, 0.1786, 0.8309], ["B", "2i", 0.3891, 0.6998, 0.0627], ["B", "2i", 0.4063, 0.2561, 0.1055], ["O", "2i", 0.0652, 0.3056, 0.7518], ["O", "2i", 0.0728, 0.6775, 0.6074], ["O", "2i", 0.1112, 0.9684, 0.7577], ["O", "2i", 0.1967, 0.6522, 0.0814], ["O", "2i", 0.2181, 0.1856, 0.989], ["O", "2i", 0.2453, 0.988, 0.5479], ["O", "2i", 0.3524, 0.6112, 0.4114], ["O", "2i", 0.3945, 0.6946, 0.918], ["O", "2i", 0.4044, 0.2911, 0.2456], ["O", "2i", 0.4214, 0.2443, 0.8199]], "relaxed_in": "r²SCAN", "starting_structure": "a guess, made by putting other elements into another crystal's structure, and relaxing or resizing it with learned potentials"}, "ground_state": {"method": "r²SCAN", "program": "dft", "energy_above_hull_meV_per_atom": 0, "magnetic_order": "none"}, "notes_on_the_results": {"notes": ["Of the 11.4 that the ions add to the mean permittivity, 2.59 comes from the vibration at 67 cm⁻¹ (kinetic energy 85% Bi), 1.22 from that at 132 cm⁻¹ (54% O, 26% Bi and 12% B) and 1.08 from that at 112 cm⁻¹ (45% O, 33% Bi and 14% Ca). The polar vibrations' mean frequency, weighted by what each adds and taken over inverse squares, is 110 cm⁻¹.", "The lowest optical vibration's kinetic energy is 82% Bi and 14% O, and the highest one's 74% B and 26% O.", "The structure's symmetry forbids piezoelectricity.", "The remaining notes are on the crystal's structure and ground state.", "Without spin–orbit coupling, a wide gap in r²SCAN of an oxide of Bi is typically within about 10% of the measured edge of absorption."]}, "run_times": {"this_property": ["r²SCAN DFPT Γ-point phonons, permittivity and Born charges with their ground state (34 atoms, 24 k-points, further k-points of its own for the field's response): 46 s on 16 vCPUs (AMD EPYC)."]}}